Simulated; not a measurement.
{"formula": "Fe4Ta2O9", "space_group": "Cc", "property": "Bader charges", "method": {"name": "r²SCAN+U (U = 2.5 eV on Fe), with Bader's analysis of the density", "program": "our DFT code", "known_error": "In our tests on over 100 crystals, our DFT code's and VASP's mean charges of an element differed by 0.01 e in the median, and by about 0.3 e at most, in perchlorates, where our DFT code's match a calculation with all the electrons."}, "notes": ["Sites are numbered by element in the order of the structure's list, and are given only where an element's atoms differ by 0.05 e or more.", "A Bader charge is not an oxidation state: in a salt it's usually smaller, and in an alloy it also counts how the atoms share the space.", "Our own script averages the atoms' charges, and gives any maximum of the density on a bond between two like atoms of a non-metal or metalloid to those atoms.", "The values leave out spin–orbit coupling.", "The remaining notes are on the crystal's structure and ground state.", "In our tests on oxides, the gap in r²SCAN with a U missed measured ones by 0.5 eV on average, and was about as often too wide as too narrow.", "r²SCAN+U can choose the wrong magnetic order, or give one to a crystal that really has none.", "With a U, an order of the d orbitals can distort a crystal far more than it really does."], "caution": "The crystal's structure or ground state is in some doubt; see the notes after the results.", "values": {"mean_charges_e": {"Fe": 1.49, "Ta": 2.96, "O": -1.32}, "charges_of_unlike_sites_e": {"O1": -1.3, "O2": -1.32, "O3": -1.36, "O4": -1.29, "O5": -1.36, "O6": -1.32, "O7": -1.35, "O8": -1.29, "O9": -1.3}, "mean_basin_volumes_Å3": {"Fe": 9.6, "Ta": 9.3, "O": 12.5}}, "structure": {"cell": {"a": 9.067, "b": 5.239, "c": 14.268, "beta": 90.21}, "sites": [["Fe", "4a", 0, 0.0046, 0], ["Fe", "4a", 0.0036, 0.0115, 0.294], ["Fe", "4a", 0.3333, 0.0056, 0.116], ["Fe", "4a", 0.3354, 0.0157, 0.3223], ["Ta", "4a", 0.1636, 0.4914, 0.9515], ["Ta", "4a", 0.1693, 0.482, 0.6651], ["O", "4a", 0.0029, 0.3289, 0.7235], ["O", "4a", 0.0066, 0.3293, 0.3891], ["O", "4a", 0.02, 0.3683, 0.0603], ["O", "4a", 0.1559, 0.1676, 0.8943], ["O", "4a", 0.1615, 0.2082, 0.5555], ["O", "4a", 0.1873, 0.1879, 0.2224], ["O", "4a", 0.3029, 0.3684, 0.059], ["O", "4a", 0.3255, 0.3039, 0.7228], ["O", "4a", 0.3368, 0.3679, 0.3972]], "relaxed_in": "r²SCAN+U (U = 2.5 eV on Fe)", "starting_structure": "a calculated one from the Materials Project"}, "ground_state": {"method": "r²SCAN+U", "program": "our DFT code", "energy_above_hull_meV_per_atom": 3, "magnetic_order": "ferrimagnetic"}, "notes_on_the_results": {"notes": ["The remaining notes are on the crystal's structure and ground state.", "The crystal's relaxation began in space group P-3c1 with 30 atoms in the primitive cell, and didn't keep that symmetry.", "The lowest calculated mixture of competing phases rests on the fitted energy of Fe, with which that metal's compounds are usually off by 0.1 eV for each of its atoms, and seldom by over 0.3. Alloys and other metal-rich compounds of Fe are left out in r²SCAN+U, and one of them might lower the mixture.", "Its opposed Fe moments are equal, as in an antiferromagnet, and it counts as ferrimagnetic only because no symmetry relates their sites."]}, "run_times": {"this_property": ["Our DFT code, r²SCAN+U single point with Bader charges (30 atoms, 120 k-points, spin-polarised): 3.8 min on 16 vCPUs (Intel Xeon)."]}}